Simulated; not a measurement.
{"material": "amorphous Ge₂₄Se₅₄Te₂₂", "nominal_atomic_percent": {"Ge": 24.0, "Se": 54.0, "Te": 22.0}, "how_its_cells_were_made": "A learned potential (a NEP) cooled 6 melts of about 100 atoms (starting temperature 1200 K) at 0.7 K/ps, under 0.3 GPa, and another, PET-MAD, annealed them. VASP, in r²SCAN+rVV10 without spin, then relaxed each glass's atoms and volume at 0 K. The melts were cooled under a load, which was chosen to bring six trial glasses near their measured densities. So fast a quench leaves more disorder than a real glass has, and the composition may really crystallise or unmix.", "cell": "Number 6 of 6. One cell's values scatter about the glass's.", "atoms_in_the_cell": {"Ge": 24, "Se": 54, "Te": 22}, "structure": {"method": "A learned potential's quench, last relaxed in r²SCAN+rVV10 by our DFT code.", "cubic_cell_side_angstrom": 14.919, "positions_angstrom": {"Ge": [[12.02, 12.04, 7.96], [4.59, 10.2, 11.0], [10.99, 6.17, 9.02], [13.39, 12.81, 0.79], [8.11, 5.25, 8.87], [11.41, 9.19, 6.96], [11.57, 6.77, 12.46], [14.5, 10.09, 1.84], [10.07, 3.25, 3.27], [4.82, 4.51, 9.54], [6.59, 4.02, 3.04], [11.25, 1.04, 0.59], [7.37, 12.17, 11.34], [14.83, 3.61, 4.04], [9.34, 13.13, 5.86], [8.85, 9.7, 4.21], [3.11, 9.24, 2.16], [2.92, 7.08, 11.25], [4.06, 2.41, 3.67], [9.23, 13.47, 13.47], [11.58, 4.6, 0.3], [6.12, 11.87, 5.46], [2.29, 2.33, 10.55], [0.49, 7.23, 3.94]], "Se": [[8.18, 0.1, 5.03], [6.08, 5.32, 7.66], [8.27, 3.82, 4.7], [11.07, 5.27, 2.52], [11.72, 9.03, 11.83], [11.6, 1.95, 4.55], [4.12, 12.53, 10.96], [10.37, 10.48, 8.66], [10.07, 11.72, 4.08], [13.49, 12.56, 9.76], [9.75, 4.24, 13.74], [3.5, 2.77, 12.58], [9.74, 12.3, 11.45], [2.61, 8.23, 4.27], [13.93, 13.83, 13.62], [6.06, 2.55, 10.13], [0.25, 12.34, 2.28], [1.27, 8.88, 0.66], [12.68, 7.53, 8.09], [12.61, 10.58, 0.51], [6.88, 13.72, 13.08], [7.79, 3.95, 10.88], [4.61, 4.66, 4.19], [1.61, 4.05, 5.64], [5.85, 1.93, 2.16], [9.98, 8.02, 5.52], [12.85, 3.79, 5.41], [3.11, 9.11, 12.49], [5.04, 8.37, 1.2], [12.96, 6.33, 14.36], [12.12, 5.14, 10.83], [10.64, 0.46, 13.3], [3.75, 1.34, 5.75], [3.37, 0.55, 9.45], [7.78, 11.93, 7.18], [12.94, 2.66, 0.22], [10.02, 4.5, 7.65], [1.0, 5.91, 12.05], [2.57, 4.16, 8.97], [5.97, 12.78, 9.48], [3.58, 11.49, 2.75], [9.53, 12.52, 0.68], [7.44, 5.56, 1.5], [13.04, 10.77, 6.24], [11.09, 14.07, 7.17], [6.8, 9.92, 11.82], [6.49, 9.68, 4.55], [5.08, 6.11, 11.32], [9.0, 7.35, 9.58], [0.12, 1.38, 3.25], [9.24, 1.86, 1.53], [13.62, 8.76, 3.6], [12.04, 14.29, 2.07], [9.34, 6.49, 13.26]], "Te": [[6.07, 5.14, 14.33], [7.86, 10.55, 0.49], [14.91, 10.35, 9.6], [2.33, 7.81, 8.78], [6.62, 13.62, 3.6], [4.65, 9.24, 8.58], [13.89, 2.76, 8.59], [14.23, 9.43, 12.07], [0.03, 0.55, 7.05], [9.33, 8.73, 1.84], [0.1, 6.03, 6.26], [2.74, 14.07, 4.86], [2.88, 14.1, 14.34], [1.06, 12.49, 13.01], [2.23, 1.86, 1.92], [1.17, 14.1, 9.04], [14.69, 2.05, 11.08], [3.72, 6.27, 0.27], [3.73, 12.19, 6.58], [0.28, 5.37, 2.14], [1.74, 4.15, 13.77], [4.61, 12.33, 0.54]]}}, "density": {"method": "The volume that VASP's r²SCAN+rVV10 gave after the learned potential's quench.", "known_error": "It was about 4% under the measured density in 32 chalcogenide glasses and films.", "g_per_cm3": 4.41}, "thermal_conductivity": {"method": "Calculated by the harmonic theory of Allen and Feldman, in r²SCAN+rVV10 without spin, by our plane-wave PAW DFT code. That relaxed the cell's atoms again at its volume, to 0.003 eV/Å, and found its force constants by perturbation theory, at 300 eV and Γ. They were interpolated to 4×4×4 wavevectors, with the long-ranged forces of the Born charges. A mode's diffusivity sums its couplings to the others by the heat flux, and we gave that sum's delta function a Gaussian's standard deviation of 0.36 meV, which is four spacings of the lower half of the modes. The modes have Bose–Einstein statistics, and the structure is frozen at every temperature. Anharmonicity, the long free paths of sound waves, any electrons' heat and a film's interfaces are left out.", "known_error": "It usually reads low, and it failed its check on changes. For about 35 chalcogenide glasses and films at room temperature, it gave a median of about 0.75 of the measured value, and 0.6 to 1.15 for eight in ten. Most bulk selenides read about 0.7, as did Ge₂Sb₂Te₅, the best-measured film, while one laboratory's films and two Te-rich glasses mostly read high. It followed the changes among bulk Ge–Ga–Se glasses, but among like tellurides it did worse than assuming none. Other temperatures are unchecked, and many such glasses soften or crystallise below 600 K.", "at_300_k_w_per_m_k": 0.11, "along_x_y_and_z_at_300_k_w_per_m_k": [0.119, 0.111, 0.101], "by_temperature_w_per_m_k": {"100 K": 0.101, "150 K": 0.106, "200 K": 0.108, "250 K": 0.11, "300 K": 0.11, "400 K": 0.111, "500 K": 0.111, "600 K": 0.112}}, "dielectric_response": {"method": "Perturbation theory in r²SCAN+rVV10 by our DFT code, on one shifted k-point, with the ions' part from the harmonic modes at Γ. One soft mode can dominate that part in a cell.", "known_error": "These weren't checked against measurements, and defect levels in a quenched cell's gap can inflate them. In 99 chalcogenide cells the electronic constant was a median 6% above that of a method in VASP, and the static one 9%.", "electronic_dielectric_constant": 7.02, "static_dielectric_constant": 9.48, "mean_born_charges_e": {"Ge": 2.33, "Se": -1.13, "Te": 0.23}}, "run_times": ["r²SCAN+rVV10 relaxation, perturbation theory with a field and Allen–Feldman sums in our DFT code (100 atoms): 2,121 s on 16 vCPUs (AMD EPYC)."]}